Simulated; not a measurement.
{"formula": "Ti3Sn5S12", "space_group": "Pm", "property": "surface energy and band edges", "of": {"face": "(1 0 -1)", "terminations": ["Sn, with S at 1.15 Å, 2 S at 2.38 Å and Sn at 2.73 Å beneath it as cut", "Sn, with S at 1.15 Å, 2 S at 2.37 Å and Sn at 2.62 Å beneath it as cut"]}, "method": {"name": "r²SCAN+rVV10 on a slab, with HSE06 for the band edges that are marked so", "program": "dft", "known_error": "In our tests on ten faces, ionisation energies were on average 0.4 eV off in HSE06 and 0.8 in r²SCAN, and up to 1.1 and 1.7 too low (MgO), and seven faces' affinities 0.3 and 0.4 eV off on average, and up to 0.9 and 1.2; the surface energy is untested."}, "notes": ["The band edges are the crystal's own, and leave out the face's states in the gap, which either side may hold.", "Layers, chains or molecules can stay where the learned potential left them, with forces under the limit, so the outer atoms' moves are unsure.", "The cut isn't flat, but goes round some atoms.", "The cut breaks 1.7 Sn–S (2.98 Å) bonds per nm², besides 1.7 Sn–S (3.00 Å) contacts, for the two new faces together.", "The slab's two sides differ, so its energy and stress are their means, and any pair of numbers is in the order of the terminations.", "The slab is bare and stoichiometric. A learned potential (PET-OMat) chose its cut and starting positions, from which r²SCAN+rVV10 relaxed it, with its middle held. A reconstruction may have been missed.", "The values leave out spin–orbit coupling."], "caution": "Some of these results are doubtful; see the notes after them.", "structure": {"cell": {"a": 9.017, "b": 3.608, "c": 13.567, "beta": 90.47}, "sites": [["Ti", "1a", 0, 0, 0], ["Ti", "1a", 0.4836, 0, 0.6046], ["Ti", "1b", 0.1678, 0.5, 0.5123], ["Sn", "1a", 0.3626, 0, 0.2363], ["Sn", "1a", 0.8692, 0, 0.395], ["Sn", "1b", 0.2933, 0.5, 0.8833], ["Sn", "1b", 0.6754, 0.5, 0.1097], ["Sn", "1b", 0.7803, 0.5, 0.732], ["S", "1a", 0.0085, 0, 0.5702], ["S", "1a", 0.096, 0, 0.8392], ["S", "1a", 0.3367, 0, 0.4549], ["S", "1a", 0.4968, 0, 0.0524], ["S", "1a", 0.5858, 0, 0.7711], ["S", "1a", 0.8602, 0, 0.1613], ["S", "1b", 0.0624, 0.5, 0.3498], ["S", "1b", 0.1551, 0.5, 0.0605], ["S", "1b", 0.3165, 0.5, 0.6627], ["S", "1b", 0.5595, 0.5, 0.2803], ["S", "1b", 0.6454, 0.5, 0.551], ["S", "1b", 0.8229, 0.5, 0.948]], "relaxed_in": "r²SCAN+rVV10", "starting_structure": "a calculated one from the Materials Project", "slab": {"atoms": 60, "thickness_A": 22.6, "surface_cell": {"a": 3.61, "b": 16.23, "gamma": 90.0}}}, "values": {"mean_surface_energy_J_per_m2": 0.33, "ionisation_energy_eV": [4.63, 5.13], "electron_affinity_eV": [4.16, 4.66], "ionisation_energy_hse06_eV": [4.63, 5.29], "electron_affinity_hse06_eV": [3.7, 4.36], "empty_surface_states_below_conduction_bottom_eV": 0.32, "mean_tensile_surface_stress_averaged_over_directions_N_per_m": 0.1, "outer_atoms_move_out_from_slab_middle_A": [{"Sn": -0.21}, {"Sn": -0.14}]}, "ground_state": {"method": "r²SCAN+rVV10", "program": "dft", "energy_above_hull_meV_per_atom": 7, "magnetic_order": "none"}, "notes_on_the_results": {"notes": ["Those differ slightly, which adds to the error of any difference between the runs, and can by itself fail a check.", "The slab has a gap of at most 0.2 eV, because its faces have states of their own or charge passes between them. Moments or a larger reconstruction could widen the gap and lower the energy.", "The remaining notes are on the crystal's structure and ground state.", "In r²SCAN+rVV10, a gap as narrow as this crystal's is often half the real one, or less."]}, "run_times": {"this_property": ["The learned potential PET-OMat, first guess at the structure, which DFT may not use (20 atoms): 11 s on 4 vCPUs (Intel Xeon).", "The learned potential PET-OMat, screening and relaxations of candidate slabs, 3 runs (at most 128 atoms): from 2.2 min (1 face) to 7.8 min (14 faces) on 16 vCPUs (AMD EPYC), summing to 13 min.", "r²SCAN+rVV10 single point, 18 runs: from 14 s (20 atoms, 80 k-points) to 2.6 min (60 atoms, 60 k-points, cell with vacuum) on 16 vCPUs (AMD EPYC), summing to 19 min.", "r²SCAN+rVV10 single point, 5 runs (20 atoms): from 21 s (10 k-points, cell with vacuum) to 57 s (32 k-points, cell with vacuum) on 4 vCPUs, summing to 2.6 min.", "r²SCAN+rVV10 relaxation in a fixed cell, 2 runs (20 atoms, 21 k-points, cell with vacuum): 51 s (8 steps) and 73 s (7 steps) on 4 vCPUs.", "r²SCAN+rVV10 relaxation in a fixed cell, 8 runs (cell with vacuum): from 37 s (40 atoms, 21 k-points, 5 steps) to 3.0 min (60 atoms, 30 k-points, 8 steps) on 16 vCPUs, summing to 11 min.", "r²SCAN+rVV10 single point with band energies, 5 runs: from 12 s (20 atoms, 48 k-points, bands at 1 k-point) to 3.3 min (60 atoms, 60 k-points, bands at 21 k-points, cell with vacuum) on 16 vCPUs (AMD EPYC), summing to 8.2 min.", "r²SCAN+rVV10 single point with band energies (20 atoms, 36 k-points, bands at 1 k-point): 23 s on 4 vCPUs (AMD EPYC).", "HSE06 single point with band energies (20 atoms, 36 k-points, bands at 4 k-points): 31 s on 32 vCPUs (AMD EPYC).", "HSE06 single point (20 atoms, 36 k-points): 17 min on 32 vCPUs (Intel Xeon).", "HSE06 single point, 4 runs (cell with vacuum): from 32 s (20 atoms, 10 k-points) to 3.9 min (40 atoms, 12 k-points) on 16 vCPUs (AMD EPYC), summing to 8.4 min.", "Together these used 26 vCPU-hours.", "These runs were for 4 cuts of its faces together."]}}